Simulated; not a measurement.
{"formula": "Ba4Au2O", "space_group": "P2_1/m", "property": "lattice thermal conductivity", "of": {"temperature_K": 300}, "method": {"name": "harmonic phonons by finite displacements in r²SCAN", "program": "Our DFT code for the forces and phonopy 4.13 for the interpolation, with our own scripts for the force constants and sums", "known_error": "In our tests of r²SCAN, 11 of 136 crystals with a measured structure had an imaginary mode, and in 7 crystals whose lowest mode was at 20i to 73i cm⁻¹, VASP's lay within 9 cm⁻¹ of it."}, "notes": ["The electrons are smeared by 0.15 eV, which weakens any anomaly that comes from the Fermi surface.", "In a metal an imaginary mode can depend on the functional: in our test on a compound without moments, one of about 70i cm⁻¹ in r²SCAN was a real 75 in PBEsol.", "The k-points can move a metal's low modes far: in our tests a denser mesh raised one by half in one metal, and made a large imaginary one real in another.", "The values leave out spin–orbit coupling."], "structure": {"cell": {"a": 7.669, "b": 7.974, "c": 9.015, "beta": 106.78}, "sites": [["Ba", "2e", 0.0544, 0.25, 0.3668], ["Ba", "2e", 0.0739, 0.25, 0.9157], ["Ba", "4f", 0.4765, 0.0131, 0.2486], ["Au", "2e", 0.7106, 0.25, 0.0482], ["Au", "2e", 0.7344, 0.25, 0.5618], ["O", "2e", 0.2539, 0.25, 0.1921]], "relaxed_in": "r²SCAN", "starting_structure": "a calculated one from the Alexandria database"}, "values": {"conductivity_W_per_m_K": null}, "ground_state": {"method": "r²SCAN", "program": "our DFT code", "energy_above_hull_meV_per_atom": 33, "magnetic_order": "none"}, "notes_on_the_results": {"notes": ["No conductivity was calculated, since the Boltzmann equation needs every phonon to be real.", "There are imaginary modes at 4 of the 8 wavevectors that were calculated. The lowest calculated mode is 20i cm⁻¹ at Γ. It has 65% of its kinetic energy on Ba and 35% on Au, and moves the atoms mostly along b. Ba moves furthest. So the crystal, as calculated, would probably distort at 0 K, unless zero-point motion prevents it. Heat can make such a structure stable, which harmonic phonons can't show."]}, "run_times": {"this_property": ["Our DFT code, r²SCAN single point, 208 runs: from 17 s (14 atoms, 96 k-points) to 2.8 min (28 atoms, 96 k-points) on 16 vCPUs, summing to 4.4 h.", "phonopy, phonon spectrum and thermal properties from given force constants (14 atoms): 2 s on 4 vCPUs (AMD EPYC).", "phonopy, phonon density of states from given force constants (14 atoms): 1 s on 4 vCPUs (AMD EPYC).", "Together these used 70 vCPU-hours."]}}